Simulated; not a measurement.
{"formula": "Ti4CoNi", "space_group": "P4/mmm", "property": "magnetic moments under pressure", "method": {"name": "r²SCAN, from cells of slightly less and more volume with the shape and atoms relaxed, at 0 K", "program": "dft", "known_error": "In our tests of r²SCAN on three strongly magnetic metals, the net moment's fall with pressure was within 12% of the measured one in two of them, but three times too small in YFe₂, and in 29 crystals whose d ln m/d ln V was 1 or more, another meta-GGA found no magnetic order in half, and typically differed by a factor of two in the rest."}, "notes": ["The remaining notes are on the crystal's structure and ground state.", "r²SCAN puts the magnetic metals Cr, Fe and Co too low in energy beside many of their compounds, so one that has been made can seem unstable, most of all where that element is among its competing phases.", "r²SCAN can give a metal moments that are too large, or that the real one lacks, and can choose the wrong order."], "caution": "The crystal's structure or ground state is in some doubt; see the notes after the results.", "values": {"log_moment_slope_with_log_volume": 2.38, "hydrostatic_bulk_modulus_GPa": 146}, "structure": {"cell": {"a": 2.994, "c": 9.647}, "sites": [["Ti", "2g", 0, 0, 0.3425], ["Ti", "2h", 0.5, 0.5, 0.155], ["Co", "1a", 0, 0, 0], ["Ni", "1d", 0.5, 0.5, 0.5]], "relaxed_in": "r²SCAN", "starting_structure": "a calculated one from the Open Quantum Materials Database"}, "ground_state": {"method": "r²SCAN", "program": "dft", "energy_above_hull_meV_per_atom": 9, "magnetic_order": "ferromagnetic", "kind_of_order_is_decided_in_this_method": false}, "notes_on_the_results": {"notes": ["With 2% less and more volume (steps of 0.02 in ln V), and the shape and atoms relaxed, in the same magnetic order, the pressure changes by +3.04 and −2.80 GPa, which is a bulk modulus of 146 GPa. Each 1% of volume changes a by 0.30% and c by 0.40%.", "The integral of the spin density's size, which is 0.33 μB per atom, changes by −4.69% when squeezed and by +4.84% when stretched, so d ln m/d ln V is 2.38. The net moment changes by −0.008 and +0.007 μB per formula unit.", "The remaining notes are on the crystal's structure and ground state.", "The magnetic order is undecided, since the lowest states are too close to rank with confidence."]}, "run_times": {"this_property": ["r²SCAN relaxation in a fixed cell, 5 runs (6 atoms, 1,014 k-points, spin-polarised): from 10 s (1 step) to 34 s (3 steps) on 16 vCPUs, summing to 1.8 min."]}}